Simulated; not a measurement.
{"formula": "Mg2TiO4", "space_group": "P4_122", "property": "pair of antisites", "of": {"defect": "Mg and Ti on each other's sites", "charge": 0}, "method": {"name": "r²SCAN supercell, relaxed in a fixed cell", "program": "dft", "known_error": "It wasn't checked against measurement; in seven tests a larger cell changed it by up to 0.34 eV, and may change it by more where the two atoms aren't neighbours or leave their sites."}, "notes": ["Two nearby atoms of unlike elements, from among Mg and Ti, were exchanged in a supercell of 112 atoms that repeats every 11.9 Å, and all atoms were relaxed in the fixed cell.", "Only the neutral defect was calculated, though in a crystal with a gap a charged one may cost less.", "An element's sites are numbered in the order in which the structure lists them.", "The remaining notes are on the crystal's structure and ground state.", "In a wide-gap oxide of Ti, V, Nb, Ta, Mo or W, the gap in r²SCAN is typically 0 to 15% below the measured edge of absorption, by our tests."], "structure": {"cell": {"a": 5.978, "c": 8.396}, "sites": [["Mg", "4a", 0, 0.2485, 0], ["Mg", "4c", 0.2521, 0.2521, 0.375], ["Ti", "4b", 0.5, 0.2365, 0], ["O", "8d", 0.0266, 0.2627, 0.7523], ["O", "8d", 0.2607, 0.4831, 0.9834]], "relaxed_in": "r²SCAN", "starting_structure": "a calculated one from the Materials Cloud three-dimensional crystals database, as copied in the data set Massive Atomic Diversity"}, "values": {"energy_to_exchange_two_nearby_atoms_eV": 0.73}, "ground_state": {"method": "r²SCAN", "program": "dft", "energy_above_hull_meV_per_atom": 5, "magnetic_order": "none"}, "notes_on_the_results": {"notes": ["The cheapest pair is Mg1–Ti (2.94 Å), whose exchange takes 0.73 eV.", "The mean distance to the atoms that were nearest to each site goes from 2.08 to 1.98 Å with Ti on Mg1's site (6 O, which end at 1.87 to 2.08 Å) and from 1.97 to 2.08 Å with Mg on Ti's site (6 O).", "The crystal's gap in r²SCAN is 3.97 eV, and the swap leaves 4.0 electrons in it, about 0.4 eV above the valence band. Its empty levels lie down to about 0.2 eV under the conduction band, and further filled levels lie up to about 0.2 eV above the valence band.", "A learned potential (PET-OMat) gave DFT its first guesses, and found no other low minimum by pushing the atoms around this pair, leaving aside any in which it goes back. Also relaxed: Mg1–Ti (2.99 Å), 0.02 eV higher; Mg2–Ti (3.44 Å), 0.30 eV higher; Mg2–Ti (3.48 Å), 0.57 eV higher; Mg2–Ti (3.56 Å), 0.58 eV higher."]}, "run_times": {"this_property": ["The learned potential PET-OMat, relaxations of a supercell with an antisite pair (112 atoms, 5 defect positions): 86 s on 16 vCPUs (AMD EPYC).", "r²SCAN relaxation in a fixed cell, 6 runs (112 atoms, 2×2×2 k-mesh): from 49 s (4 steps) to 55 s (5 steps) on 16 vCPUs (AMD EPYC), summing to 5.2 min.", "r²SCAN single point, 12 runs (112 atoms): from 57 s to 82 s (both of those: 2×2×2 k-mesh, spin-polarised) on 16 vCPUs (AMD EPYC), summing to 14 min.", "r²SCAN single point, 2 runs (28 atoms): 13 s (32 k-points) and 20 s (64 k-points) on 4 vCPUs (AMD EPYC).", "Together these used 5.4 vCPU-hours.", "Its runs, timed or not, include those on the perfect crystal."]}}